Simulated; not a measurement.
{"formula": "Ca4Si2O7F2", "space_group": "P2_1/c", "property": "point defect", "of": {"defect": "Al on Si's site", "site": ["Si", "4e", 0.227, 0.194, 0.6326]}, "method": {"name": "r²SCAN supercell at one k-point, searched from several starting structures in PBEsol, corrected for its size, and set against HSE06's band edges", "program": "VASP 6.6.1, with our DFT code for the band edges and the permittivity, and pydefect 0.10.1 for the correction", "known_error": "Twenty-four acceptors' levels were 0.26 eV from measured ones on average, and mostly too deep; formation energies were 0.5 eV off for Schottky and Frenkel pairs, nearly all in halides, and a like calculation of neutral oxygen vacancies was 0.8 eV off."}, "notes": ["Charges from +1 to −1 were calculated, in a supercell of 120 atoms whose images lie 11.0 Å apart. There, at one mean-value k-point, away from Γ, VASP relaxed nine defect structures with PBEsol, and then, with r²SCAN, the best at each charge that the defect held. A relaxation stops, often at its first step in the second functional, once it is predicted to gain under 4 meV more in the first or 8 meV in the second, and that gain is counted. One that runs out of steps may have up to 50 meV left. The size correction (after Kumagai and Oba) uses a static permittivity of 7.8 to 9.0 by axis. Of two sites it is on the one that is lowest at a charge of −1, by 0.01 eV in PBEsol. Its other charges were started only there, and on another site its levels may differ.", "The remaining notes are on the crystal's structure and ground state.", "The gap in r²SCAN is typically 20 to 30% too narrow, by our tests."], "caution": "Some of these results are doubtful; see the notes after them.", "values": {"host_band_gap_eV": 6.45, "stable_charges": [0, -1], "transition_levels": [{"charges": "0/-1", "above_valence_band_eV": 1.34, "below_conduction_band_eV": 5.11}], "formation_energy_with_fermi_level_at_valence_band_top_eV": {"0": 2.03, "-1": 3.37}, "formation_energy_with_fermi_level_in_mid_gap_eV": 0.15, "growth_for_these_energies": {"favours_the_defect": "most", "chemical_potentials_from_elements_at_0_K_eV": {"Al": -6.65, "Si": -7.72}, "in_equilibrium_with": ["O₂ gas at 1000 K and 1 bar", "solid CaF₂ from the Materials Project", "solid CaAl₂O₄ from the Materials Project", "solid Ca₂SiO₄ from the Materials Project"]}, "unpaired_electrons": {"0": 1, "-1": 0}, "capture_of_a_carrier": {"charge_before": 0, "captures": "electron", "zero_phonon_line_eV": 5.11, "relaxation_energy_eV": 1.46, "mean_phonon_energy_meV": 61, "huang_rhys_factor": 24.1, "classical_barrier_to_nonradiative_capture_eV": 2.28, "emission_peak_if_radiative_eV": 3.65, "emission_width_at_300_K_eV": 0.77}}, "structure": {"cell": {"a": 7.524, "b": 10.527, "c": 10.88, "beta": 109.5}, "sites": [["Ca", "4e", 0.0296, 0.0847, 0.3159], ["Ca", "4e", 0.1639, 0.6326, 0.586], ["Ca", "4e", 0.3298, 0.1351, 0.9239], ["Ca", "4e", 0.4703, 0.5964, 0.2007], ["Si", "4e", 0.227, 0.194, 0.6326], ["Si", "4e", 0.3477, 0.6918, 0.8778], ["O", "4e", 0.0887, 0.2358, 0.4904], ["O", "4e", 0.2184, 0.0467, 0.67], ["O", "4e", 0.2291, 0.2187, 0.2559], ["O", "4e", 0.2209, 0.7195, 0.2599], ["O", "4e", 0.3024, 0.5447, 0.8374], ["O", "4e", 0.3612, 0.7324, 0.0242], ["O", "4e", 0.4363, 0.2292, 0.6209], ["F", "4e", 0.0748, -0.0005, 0.8968], ["F", "4e", 0.4274, 0.505, 0.6003]], "relaxed_in": "r²SCAN", "starting_structure": "a measured one from the Crystallography Open Database"}, "ground_state": {"method": "r²SCAN", "program": "our DFT code", "energy_above_hull_meV_per_atom": 0, "magnetic_order": "none"}, "notes_on_the_results": {"notes": ["Aligned by the mean electrostatic potential, HSE06's valence-band top lies 0.79 eV below r²SCAN's, and its conduction-band bottom 0.30 eV above r²SCAN's, whose gap is 5.36 eV with the supercell's settings. Unless it is said below, a deep level stays put while those edges move, so its depth changes by that edge's shift.", "At a charge of −1, it has 4 O at 1.73 to 1.77 Å, where Si had 4 O at 1.61 to 1.66 Å. At a charge of 0, with one unpaired electron and 90% of the atoms' spin on two O, it has 4 O at 1.69 to 1.76 Å, where Si had 4 O at 1.61 to 1.66 Å.", "At a charge of 0 the defect can capture an electron from the conduction-band bottom, which frees 5.11 eV. The atoms then move, by 2.5 amu^½ Å in mass-weighted distance, and give 1.46 eV to phonons, so the emission peaks at 3.65 eV. Of that relaxation, 0.42 eV is the correction for the cell's size, mostly for the ions' polarisation beyond it. The motion and its forces are only those within the cell. By the forces that set off that motion, the phonons' mean energy is 61 meV, and so the Huang–Rhys factor is 24. That makes the band 0.70 eV wide at half its height in the cold, and 0.77 eV at 300 K. The two states' parabolas cross 2.3 eV up, which is the classical barrier to capture without light. Any error in HSE06's gap passes into these energies. Stiff modes rule the phonons' mean energy, so the Huang–Rhys factor is a lower bound. In our tests in GaN, this method's emission peaks were 0.15 to 0.9 eV too low.", "With the Fermi level at the valence-band top, the formation energy is 3.22 eV at a charge of +1. By these runs that charge is never stable, and in a larger cell the defect may not keep it.", "F₂ and O₂ are taken as no richer than at 1000 K and 1 bar, and all else is at 0 K. With the Fermi level less than 3.08 eV below the conduction-band bottom its energy is below zero, so it would form until it had pushed the Fermi level back.", "Only the nearest neighbours are listed, so longer bonds may be left out. HSE06 often makes so wide a gap too narrow, by a few tenths of an eV or, in the widest, by over 2 eV, so levels may lie further from one edge or both than is given, and one just inside the true gap may be missed. The edges' error also passes into the formation energies of charged states, and of those with a shallow or localised carrier."]}, "run_times": {"this_property": ["Our DFT code, r²SCAN single point (60 atoms, 20 k-points): 13 s on 16 vCPUs (AMD EPYC).", "Our DFT code, HSE06 single point with band energies (60 atoms, 6 k-points, bands at 1 k-point): 3.2 min on 32 vCPUs (AMD EPYC).", "Our DFT code, r²SCAN single point with band energies (60 atoms, 24 k-points, bands at 4 k-points): 23 s on 16 vCPUs (AMD EPYC).", "Our DFT code, r²SCAN DFPT Γ-point phonons, permittivity and Born charges with their ground state (60 atoms, 20 k-points, further k-points of its own for the field's response): 6.3 min on 16 vCPUs (AMD EPYC).", "pydefect, finite-size charge corrections, 11 runs: 2 to 3 s each on 4 vCPUs, summing to 26 s.", "Its runs, timed or not, include those on the perfect crystal, and any on an element, but not those behind its hull of competing phases."]}}